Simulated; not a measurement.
{"formula": "Pt8In2As", "space_group": "P4/mmm", "property": "surface energy and work function", "of": {"face": "(0 0 1)", "termination": "half a plane of As, with 2 Pt at 1.54 Å beneath it as cut"}, "method": {"name": "r²SCAN on a slab", "program": "dft", "known_error": "In our r²SCAN tests, work functions were 0.2 eV too low on average and up to 0.7 (37 faces of 16 crystals), and five elements' mean surface energies within 21% of measurement; compounds' are untested."}, "notes": ["The surface stress is rough: in our test on one face of a metal, it went from 0.8 to 1.9 N/m with the mesh and the thickness.", "The cut leaves half of one plane on each side, and a face that ends in a whole plane can have very different values.", "The cut breaks 24.9 Pt–As (2.52 Å) and 12.4 Pt–Pt (3.07 Å) bonds per nm², for the two new faces together.", "The slab is bare and stoichiometric. A learned potential (PET-OMat) chose its cut and starting positions, from which r²SCAN relaxed it. A reconstruction may have been missed, and no other thickness was tried.", "The values leave out spin–orbit coupling."], "values": {"surface_energy_J_per_m2": 1.2, "work_function_eV": 5.3, "tensile_surface_stress_averaged_over_directions_N_per_m": 1.5, "outer_atoms_move_out_from_slab_middle_A": {"As": -0.28}}, "structure": {"cell": {"a": 4.008, "c": 11.182}, "sites": [["Pt", "2e", 0, 0.5, 0.5], ["Pt", "2g", 0, 0, 0.3206], ["Pt", "4i", 0, 0.5, 0.1373], ["In", "2h", 0.5, 0.5, 0.3194], ["As", "1a", 0, 0, 0]], "relaxed_in": "r²SCAN", "starting_structure": "a calculated one from the Materials Project", "slab": {"atoms": 22, "thickness_A": 11.2, "surface_cell": {"a": 5.67, "b": 5.67, "gamma": 90.0}}}, "ground_state": {"method": "r²SCAN", "program": "dft", "energy_above_hull_meV_per_atom": 0, "magnetic_order": "none"}, "run_times": {"this_property": ["The learned potential PET-OMat, first guess at the structure, which DFT may not use (11 atoms): 7 s on 4 vCPUs (Intel Xeon).", "The learned potential PET-OMat, screening and relaxations of candidate slabs, 3 runs (at most 112 atoms): from 29 s (1 face) to 5.0 min (13 faces) on 16 vCPUs (AMD EPYC), summing to 6.7 min.", "r²SCAN relaxation in a fixed cell, 4 runs (cell with vacuum): from 17 s (22 atoms, 49 k-points, 4 steps) to 2.2 min (66 atoms, 20 k-points, 5 steps) on 16 vCPUs (AMD EPYC), summing to 5.1 min.", "r²SCAN single point, 8 runs: from 22 s (11 atoms, 1,190 k-points) to 1.7 min (66 atoms, 35 k-points, cell with vacuum) on 16 vCPUs (AMD EPYC), summing to 7.1 min.", "Together these used 5.0 vCPU-hours.", "These runs were for 4 cuts of its faces together."]}}